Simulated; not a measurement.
{"formula": "MgPaBr6", "space_group": "C2/m", "property": "relaxed structure and formation energy", "method": {"name": "r²SCAN+rVV10", "program": "dft", "known_error": "On compounds of Pa to Cm in our tests, with or without rVV10, it missed over 50 measured formation enthalpies by 0.07 to 0.08 eV per atom and 147 volumes by 2.2% on average. Its competing phases and elements may have used any of our builds. Put on one zero, their energies agreed within 0.13 meV per atom in nine of ten, but about one magnetic run in fifty ended in another state."}, "notes": ["The values with spin–orbit coupling rest on a further run, with no atom moved and the spins started along c. All the others leave it out. With Pa to Cm we haven't tested the coupling's effect on the formation energy against measurement, and it can differ much between functionals and between programs.", "The hull is built from a list of measured and predicted phases of these elements, in the same method. Most of those were relaxed by a learned potential and then loosely by DFT, which in a few left the potential's cell as it was.", "In our tests the cohesive energies of Th to Cm missed by up to 1 eV per atom.", "A label such as Br1 counts that element's sites, in the structure's order.", "Our list of phases has no other structure of this formula, so none was compared.", "Few compounds of Pa have been made, so a missing competing phase is likelier than usual.", "A partly filled 5f shell has several states in r²SCAN, and a calculation can end in one that is up to 0.1 eV per atom above the lowest, with another gap and another ranking of the magnetic orders.", "The moments on protactinium are the spins alone, without the orbital moment, which opposes the spin and is usually as large or larger. The real moments on protactinium, and their order, may be quite different, or they may vanish.", "Protactinium has no stable isotope, so this crystal is radioactive.", "With spin–orbit coupling a gap in r²SCAN+rVV10 is usually too narrow, so it needn't be nearer the real one than the gap without.", "r²SCAN+rVV10 can choose the wrong magnetic order, or give one to a crystal that really has none."], "caution": "Some of these results are doubtful; see the notes after them.", "structure": {"cell": {"a": 6.769, "b": 11.709, "c": 6.768, "beta": 108.32}, "sites": [["Mg", "2a", 0, 0, 0], ["Pa", "2d", 0, 0.5, 0.5], ["Br", "4i", 0.2493, 0, 0.7549], ["Br", "8j", 0.2349, 0.1615, 0.2385]], "relaxed_in": "r²SCAN+rVV10", "before_relaxation": {"source": "a calculated one from the Alexandria database", "space_group": "C2/m", "cell": {"a": 6.859, "b": 13.565, "c": 6.86, "beta": 108.39}, "sites": [["Mg", "2a", 0, 0, 0], ["Pa", "2d", 0, 0.5, 0.5], ["Br", "4i", 0.2509, 0, 0.7504], ["Br", "8j", 0.2364, 0.1397, 0.2373]]}}, "values": {"formation_energy_eV_per_atom": -1.654, "energy_above_hull_meV_per_atom": 42, "cohesive_energy_eV_per_atom": 3.85, "band_gap_eV": 1.16, "gap_is_direct": true, "least_direct_gap_eV": 1.16, "density_g_per_cm3": 4.79, "volume_Å3_per_atom": 31.83, "magnetic_order": "ferromagnetic", "kind_of_order_is_decided_in_this_method": false, "net_moment_μB_per_formula_unit": 1.0, "formation_energy_with_spin_orbit_eV_per_atom": -1.649, "band_gap_with_spin_orbit_eV": 0.96, "dimensions_of_bonding": 2, "is_polar": false, "nearest_neighbours_Å": {"Mg–Br": 2.66, "Pa–Br": 2.77}, "neighbours": {"Mg": "6 Br (4 at 2.66 and 2 at 2.71 Å) [MgBr₆ octahedron]", "Pa": "6 Br (2 at 2.77 and 4 at 2.82 Å) [PaBr₆ octahedron, angles 84 to 96°]", "Br1": "1 Mg at 2.71 Å and 1 Pa at 2.77 Å", "Br2": "1 Mg at 2.66 Å and 1 Pa at 2.82 Å"}, "shortest_distances_of_other_pairs_Å": {"Mg–Pa": 3.96}, "lowest_mixture_of_other_formulas": [{"formula": "PaBr4", "space_group": "I4_1/a", "share_of_atoms": 0.625, "formation_energy_eV_per_atom": -1.688, "structure_is_by_analogy": true}, {"formula": "MgBr2", "space_group": "P-3m1", "share_of_atoms": 0.375, "formation_energy_eV_per_atom": -1.71, "structure_is_from": "the Materials Project"}], "energy_above_that_mixture_meV_per_atom": 42}, "notes_on_the_results": {"notes": ["DFT reaches this structure both by itself and after a learned potential has taken the relaxation's first steps. No distortion of lower symmetry was looked for, except any that an order of spins or orbitals brings, so the crystal may be unstable against one.", "Another state ties with parallel spins, which are shown by convention.", "The lowest orders that were compared lie within 1 meV per magnetic atom of each other, so in this method the crystal would order only below about 10 K, if at all, unless other pairs of spins couple more strongly.", "Through its 6 Br, Mg shares edges with 2 Pa, and corners with 2 Pa. Through its 6 Br, Pa shares edges with 2 Mg, and corners with 2 Mg.", "The strongest bonds, judged by their lengths, form layers, and the shortest contact between those is Br–Br at 3.89 Å.", "The formation energy is relative to hcp Mg, tetragonal Pa and solid Br₂.", "The PaBr₄ in the mixture lies 4 meV per atom below a measured form, which is in space group I4_1/amd (COD 1527192).", "The magnetic order is undecided, since the lowest states are too close to rank with confidence.", "The gap depends on the order: in r²SCAN+rVV10 and on the same k-points, another state, with opposed spins and no net moment, has a gap that is 0.06 eV wider.", "The band gap is direct, at the zone-boundary point k = (0, 0, 0.5). Both edges of the gap belong to the majority spin. The valence bands are as high at Γ, to within 0.01 eV. The conduction bands are as low at the zone-boundary point k = (0, 1, 0.5), to within 0.01 eV. r²SCAN puts the filled 5f levels of protactinium too high and the empty ones too low, so the real gap may be much wider than r²SCAN's, as it was by 1.5 to 2 eV in our tests of three dioxides. Here k is in the reciprocal axes of the conventional cell."]}, "run_times": {"relaxation_and_ground_state": ["The learned potential PET-MAD, first guess at the structure, which DFT may not use (8 atoms): 8 s on 4 vCPUs (AMD EPYC).", "r²SCAN+rVV10 single point, 9 runs: from 6 s (8 atoms, 36 k-points, light settings) to 26 s (16 atoms, 20 k-points, spin-polarised, light settings) on 4 vCPUs (Intel Xeon), summing to 2.4 min.", "r²SCAN+rVV10 single point, 7 runs (spin-polarised, light settings): from 5 s (8 atoms, 96 k-points) to 14 s (16 atoms, 48 k-points) on 16 vCPUs, summing to 70 s.", "r²SCAN+rVV10 relaxation, 7 runs (spin-polarised): from 6 s (8 atoms, 3×3×3 k-mesh, 2 steps) to 23 s (16 atoms, 96 k-points, 2 steps) on 16 vCPUs, summing to 88 s.", "r²SCAN+rVV10 single point with band energies, 2 runs (8 atoms, 192 k-points, spin-polarised): 13 s (bands at 41 k-points) and 23 s (bands at 69 k-points) on 16 vCPUs (Intel Xeon).", "r²SCAN+rVV10 single point with band energies (8 atoms, 3×3×3 k-mesh, bands at 14 k-points, spin-polarised): 14 s on 4 vCPUs (Intel Xeon).", "r²SCAN+rVV10+SOC single point with band energies, 2 runs (8 atoms, 3×3×3 k-mesh): 11 s (bands at 14 k-points) and 14 s (with a search for the band edges over many further k-points) on 16 vCPUs (Intel Xeon).", "Together these used 69 vCPU-minutes."]}}